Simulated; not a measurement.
{"series": "Capture at the (0/-1) level of V on a cation's site, in several hosts", "what_changes": "the host", "about": "These values are gathered from the members' own records, and the series may have further members that aren't given here. A pair of members is compared in the methods that have both. The methods disagree on it if two put it in opposite orders, each by more than any stated margin, and it's otherwise too close to tell if one is within that margin. Signs are counted likewise. A percentage is null where the mean size is within the margin. Agreement between methods doesn't show that they're right.", "quantities": [{"quantity": "the level above the valence band, in eV", "methods_and_checks": ["DFT, in supercells of 120 to 224 sites, with the screened hybrid HSE06, r²SCAN with 1/ε∞ of exact exchange (DD-r²SCAN), the middle-range hybrid HISS and plain r²SCAN. Each has its own band edges and its own curves, along the line between the two charges' minima. A small v is a vacancy. HSE06's levels passed their lab check, missing 55 measured ones, mostly in Si, Ge and GaN, by 0.13 eV on average (10% of the gap), while HISS's and r²SCAN's failed it. HSE06's differences within a host missed by 0.14 eV, nearly their own mean size, its only three in oxides were about 0.4 eV too shallow, and no gate oxide or silicon nitride was checked."], "members": [{"member": "V_Ga in zinc-blende GaSb", "note": "It's outside the gap in r²SCAN."}, {"member": "V_Ga in zinc-blende GaAs", "note": "It's outside the gap in r²SCAN.", "HSE06": 1.18, "HISS": 1.14, "r²SCAN": 1.1}, {"member": "V_B in zinc-blende BAs", "note": "Its own record has further notes. It's outside the gap in r²SCAN.", "HSE06": 1.62, "DD-r²SCAN": 1.66, "HISS": 1.74, "r²SCAN": 1.45}, {"member": "V_Al in zinc-blende AlAs", "HSE06": 1.65, "DD-r²SCAN": 1.76, "HISS": 1.63}, {"member": "V_Ga in zinc-blende GaP", "HSE06": 1.6, "DD-r²SCAN": 1.64, "HISS": 1.64, "r²SCAN": 1.44}, {"member": "V_Sn in rutile SnO₂", "note": "It's outside the gap in r²SCAN.", "HSE06": 2.75, "DD-r²SCAN": 3.0, "HISS": 2.89, "r²SCAN": 2.31}, {"member": "V_Ti in tetragonal SrTiO₃", "note": "Its own record has further notes.", "HSE06": 2.55, "DD-r²SCAN": 2.65, "HISS": 2.68, "r²SCAN": 2.03}, {"member": "V_Ti in rutile TiO₂", "note": "Its own record has further notes.", "HSE06": 2.18, "DD-r²SCAN": 2.18, "HISS": 2.29, "r²SCAN": 1.74}, {"member": "V_Ti in anatase TiO₂", "HSE06": 2.95, "DD-r²SCAN": 3.02, "HISS": 3.15, "r²SCAN": 2.43}, {"member": "V_Ge in rutile GeO₂", "HSE06": 2.68, "DD-r²SCAN": 2.96, "HISS": 2.86, "r²SCAN": 2.18}, {"member": "V_La in hexagonal La₂O₃", "note": "Its own record has further notes.", "HSE06": 4.27, "DD-r²SCAN": 4.67, "HISS": 4.7, "r²SCAN": 3.7}, {"member": "V_Zr in monoclinic ZrO₂", "note": "Its own record has further notes.", "DD-r²SCAN": 2.66, "HISS": 2.63, "r²SCAN": 2.11}, {"member": "V_Al in rhombohedral LaAlO₃", "HSE06": 4.31, "DD-r²SCAN": 4.69, "HISS": 4.83, "r²SCAN": 3.5}, {"member": "V_Al in wurtzite AlN", "HSE06": 4.67, "DD-r²SCAN": 5.09, "HISS": 5.02, "r²SCAN": 4.19}, {"member": "V_Y in bixbyite Y₂O₃", "note": "It lies on site 1 of Y's 2 kinds (6 O at a mean 2.28 Å in the crystal).", "HSE06": 4.08, "DD-r²SCAN": 4.64, "HISS": 4.53, "r²SCAN": 3.45}, {"member": "V_Hf in monoclinic HfO₂", "DD-r²SCAN": 2.65, "HISS": 2.59, "r²SCAN": 2.07}, {"member": "V_Si in β-Si₃N₄", "HSE06": 2.7, "DD-r²SCAN": 2.97, "HISS": 2.81, "r²SCAN": 2.37}, {"member": "V_B in cubic BN", "HSE06": 5.45, "DD-r²SCAN": 5.88, "HISS": 5.91, "r²SCAN": 4.89}, {"member": "V_Si in orthorhombic Si₂N₂O", "HSE06": 3.29, "DD-r²SCAN": 3.75, "HISS": 3.43, "r²SCAN": 2.93}, {"member": "V_Hf in hafnon, HfSiO₄", "note": "Its own record has further notes.", "HSE06": 2.52, "DD-r²SCAN": 2.79, "HISS": 2.62, "r²SCAN": 2.16}, {"member": "V_Si in α-quartz SiO₂", "note": "Its own record has further notes.", "HSE06": 4.92, "DD-r²SCAN": 5.96, "HISS": 5.24, "r²SCAN": 4.36}, {"member": "V_Al in α-Al₂O₃", "HSE06": 5.09, "DD-r²SCAN": 5.91, "HISS": 5.56, "r²SCAN": 4.35}]}, {"quantity": "the mean of the two charges' relaxation energies, in eV", "methods_and_checks": ["DFT, in supercells of 120 to 224 sites, with the screened hybrid HSE06, r²SCAN with 1/ε∞ of exact exchange (DD-r²SCAN), the middle-range hybrid HISS and plain r²SCAN. Each has its own band edges and its own curves, along the line between the two charges' minima. A small v is a vacancy. These missed their lab check: 20 in HSE06, mostly in GaN, were too large by 0.17 eV on average (53% of their mean), as an offset and not a factor, though changes within a host were good to 28%."], "members": [{"member": "V_Ga in zinc-blende GaSb", "r²SCAN": 0.11}, {"member": "V_Ga in zinc-blende GaAs", "HISS": 0.19}, {"member": "V_B in zinc-blende BAs", "note": "Its own record has further notes.", "DD-r²SCAN": 0.22, "HISS": 0.22, "r²SCAN": 0.19}, {"member": "V_Al in zinc-blende AlAs", "HSE06": 0.2}, {"member": "V_Ga in zinc-blende GaP", "HSE06": 0.19, "DD-r²SCAN": 0.19}, {"member": "V_Sn in rutile SnO₂", "note": "r²SCAN's rests on an extended curve.", "HISS": 0.99, "r²SCAN": 0.68}, {"member": "V_Ti in tetragonal SrTiO₃", "note": "Its own record has further notes.", "HSE06": 1.07, "DD-r²SCAN": 1.06}, {"member": "V_Ti in rutile TiO₂", "note": "Its own record has further notes. r²SCAN's rests on an extended curve.", "HSE06": 1.11, "DD-r²SCAN": 1.06, "HISS": 1.26, "r²SCAN": 0.76}, {"member": "V_Ti in anatase TiO₂", "note": "r²SCAN's rests on an extended curve.", "HSE06": 0.98, "HISS": 1.14}, {"member": "V_Ge in rutile GeO₂", "DD-r²SCAN": 0.94, "HISS": 0.99, "r²SCAN": 0.79}, {"member": "V_La in hexagonal La₂O₃", "note": "Its own record has further notes. HSE06's, DD-r²SCAN's, HISS's and r²SCAN's rest on an extended curve.", "HSE06": 1.83, "DD-r²SCAN": 2.07, "HISS": 2.12, "r²SCAN": 1.63}, {"member": "V_Zr in monoclinic ZrO₂", "note": "Its own record has further notes.", "HSE06": 1.29, "DD-r²SCAN": 1.33, "HISS": 1.41}, {"member": "V_Al in rhombohedral LaAlO₃", "HSE06": 0.99, "HISS": 1.09, "r²SCAN": 0.85}, {"member": "V_Al in wurtzite AlN", "HSE06": 0.78, "DD-r²SCAN": 0.85}, {"member": "V_Y in bixbyite Y₂O₃", "note": "It lies on site 1 of Y's 2 kinds (6 O at a mean 2.28 Å in the crystal).", "HSE06": 1.28, "HISS": 1.41, "r²SCAN": 1.15}, {"member": "V_Hf in monoclinic HfO₂", "r²SCAN": 0.99}, {"member": "V_Si in β-Si₃N₄", "HSE06": 0.8, "HISS": 0.88, "r²SCAN": 0.73}, {"member": "V_B in cubic BN", "DD-r²SCAN": 0.54, "r²SCAN": 0.41}, {"member": "V_Si in orthorhombic Si₂N₂O", "HSE06": 0.94}, {"member": "V_Hf in hafnon, HfSiO₄", "note": "Its own record has further notes.", "DD-r²SCAN": 1.26, "r²SCAN": 1.12}, {"member": "V_Si in α-quartz SiO₂", "note": "Its own record has further notes.", "HSE06": 1.3, "DD-r²SCAN": 1.45, "HISS": 1.41, "r²SCAN": 1.21}, {"member": "V_Al in α-Al₂O₃", "HSE06": 1.16, "DD-r²SCAN": 1.23, "HISS": 1.23, "r²SCAN": 1.12}]}, {"quantity": "the classical barrier to capturing an electron, in eV, where the level is in the gap and the curves give one under 2.5", "methods_and_checks": ["DFT, in supercells of 120 to 224 sites, with the screened hybrid HSE06, r²SCAN with 1/ε∞ of exact exchange (DD-r²SCAN), the middle-range hybrid HISS and plain r²SCAN. Each has its own band edges and its own curves, along the line between the two charges' minima. A small v is a vacancy. These missed their lab check: half of 16 in HSE06 were 0.12 to 2.3 eV where the measured activation energy is under 0.09, so a high one doesn't show that the real capture is slow."], "members": [{"member": "V_Ga in zinc-blende GaSb", "note": "HSE06's and HISS's rest on an extended curve.", "HSE06": 0.03, "DD-r²SCAN": 0.0}, {"member": "V_Ga in zinc-blende GaAs", "note": "HSE06's and HISS's rest on an extended curve.", "HSE06": 0.0, "DD-r²SCAN": 0.0, "HISS": 0.26}, {"member": "V_B in zinc-blende BAs", "note": "Its own record has further notes. DD-r²SCAN's and HISS's rest on an extended curve.", "HSE06": 0.0, "DD-r²SCAN": 0.0, "HISS": 0.07}, {"member": "V_Al in zinc-blende AlAs", "note": "HSE06's, DD-r²SCAN's, HISS's and r²SCAN's rest on an extended curve.", "HSE06": 0.08, "r²SCAN": 0.0}, {"member": "V_Ga in zinc-blende GaP", "note": "HSE06's, DD-r²SCAN's, HISS's and r²SCAN's rest on an extended curve."}, {"member": "V_Sn in rutile SnO₂", "DD-r²SCAN": 0.0, "HISS": 0.01}, {"member": "V_Ti in tetragonal SrTiO₃", "note": "Its own record has further notes.", "HSE06": 0.02, "DD-r²SCAN": 0.0, "HISS": 0.0, "r²SCAN": 0.07}, {"member": "V_Ti in rutile TiO₂", "note": "Its own record has further notes. DD-r²SCAN's and r²SCAN's rest on an extended curve.", "HSE06": 0.0, "DD-r²SCAN": 0.01, "HISS": 0.04, "r²SCAN": 0.03}, {"member": "V_Ti in anatase TiO₂", "note": "HISS's and r²SCAN's rest on an extended curve.", "HSE06": 0.02, "DD-r²SCAN": 0.0, "HISS": 0.0}, {"member": "V_Ge in rutile GeO₂", "HSE06": 0.01, "r²SCAN": 0.07}, {"member": "V_La in hexagonal La₂O₃", "note": "Its own record has further notes. HSE06's, DD-r²SCAN's, HISS's and r²SCAN's rest on an extended curve.", "HSE06": 0.09, "DD-r²SCAN": 0.04}, {"member": "V_Zr in monoclinic ZrO₂", "note": "Its own record has further notes. HSE06's, DD-r²SCAN's and HISS's rest on an extended curve."}, {"member": "V_Al in rhombohedral LaAlO₃", "note": "r²SCAN's rests on an extended curve.", "HSE06": 0.01, "DD-r²SCAN": 0.08, "HISS": 0.01, "r²SCAN": 0.0}, {"member": "V_Al in wurtzite AlN", "note": "HSE06's and HISS's rest on an extended curve.", "HSE06": 0.01, "r²SCAN": 0.0}, {"member": "V_Y in bixbyite Y₂O₃", "note": "It lies on site 1 of Y's 2 kinds (6 O at a mean 2.28 Å in the crystal). r²SCAN's rests on an extended curve.", "HSE06": 0.02, "HISS": 0.05, "r²SCAN": 0.0}, {"member": "V_Hf in monoclinic HfO₂", "note": "HSE06's, DD-r²SCAN's, HISS's and r²SCAN's rest on an extended curve."}, {"member": "V_Si in β-Si₃N₄"}, {"member": "V_B in cubic BN", "note": "DD-r²SCAN's and HISS's rest on an extended curve.", "HSE06": 0.01, "DD-r²SCAN": 0.04, "HISS": 0.02, "r²SCAN": 0.06}, {"member": "V_Si in orthorhombic Si₂N₂O"}, {"member": "V_Hf in hafnon, HfSiO₄", "note": "Its own record has further notes. HSE06's is over 2.5. r²SCAN's rests on an extended curve."}, {"member": "V_Si in α-quartz SiO₂", "note": "Its own record has further notes."}, {"member": "V_Al in α-Al₂O₃"}]}, {"quantity": "the classical barrier to capturing a hole, in eV, where the level is in the gap and the curves give one under 2.5", "methods_and_checks": ["DFT, in supercells of 120 to 224 sites, with the screened hybrid HSE06, r²SCAN with 1/ε∞ of exact exchange (DD-r²SCAN), the middle-range hybrid HISS and plain r²SCAN. Each has its own band edges and its own curves, along the line between the two charges' minima. A small v is a vacancy. These missed their lab check: half of 16 in HSE06 were 0.12 to 2.3 eV where the measured activation energy is under 0.09, so a high one doesn't show that the real capture is slow."], "members": [{"member": "V_Ga in zinc-blende GaSb"}, {"member": "V_Ga in zinc-blende GaAs", "note": "DD-r²SCAN's and HISS's rest on an extended curve.", "HSE06": 1.41, "DD-r²SCAN": 1.74}, {"member": "V_B in zinc-blende BAs", "note": "Its own record has further notes. HSE06's is over 2.5."}, {"member": "V_Al in zinc-blende AlAs", "note": "HSE06's and HISS's rest on an extended curve."}, {"member": "V_Ga in zinc-blende GaP", "note": "HSE06's is over 2.5. HISS's and r²SCAN's rest on an extended curve."}, {"member": "V_Sn in rutile SnO₂"}, {"member": "V_Ti in tetragonal SrTiO₃", "note": "Its own record has further notes. HSE06's, HISS's and r²SCAN's rest on an extended curve."}, {"member": "V_Ti in rutile TiO₂", "note": "Its own record has further notes."}, {"member": "V_Ti in anatase TiO₂", "note": "HSE06's, DD-r²SCAN's, HISS's and r²SCAN's rest on an extended curve."}, {"member": "V_Ge in rutile GeO₂"}, {"member": "V_La in hexagonal La₂O₃", "note": "Its own record has further notes."}, {"member": "V_Zr in monoclinic ZrO₂", "note": "Its own record has further notes. HSE06's, DD-r²SCAN's, HISS's and r²SCAN's rest on an extended curve."}, {"member": "V_Al in rhombohedral LaAlO₃", "note": "HSE06's is over 2.5. r²SCAN's rests on an extended curve."}, {"member": "V_Al in wurtzite AlN", "note": "HSE06's is over 2.5."}, {"member": "V_Y in bixbyite Y₂O₃", "note": "It lies on site 1 of Y's 2 kinds (6 O at a mean 2.28 Å in the crystal). r²SCAN's rests on an extended curve."}, {"member": "V_Hf in monoclinic HfO₂", "note": "HSE06's, DD-r²SCAN's, HISS's and r²SCAN's rest on an extended curve."}, {"member": "V_Si in β-Si₃N₄", "note": "r²SCAN's rests on an extended curve."}, {"member": "V_B in cubic BN", "note": "HSE06's is over 2.5."}, {"member": "V_Si in orthorhombic Si₂N₂O"}, {"member": "V_Hf in hafnon, HfSiO₄", "note": "Its own record has further notes. HSE06's, DD-r²SCAN's, HISS's and r²SCAN's rest on an extended curve."}, {"member": "V_Si in α-quartz SiO₂", "note": "Its own record has further notes. HSE06's is over 2.5. r²SCAN's rests on an extended curve."}, {"member": "V_Al in α-Al₂O₃", "note": "HSE06's is over 2.5."}]}]}